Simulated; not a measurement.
{"formula": "YNp2O6", "space_group": "P-1", "property": "relaxed structure and formation energy", "method": {"name": "r²SCAN+U (U = 1 eV on Np)", "program": "dft", "known_error": "On 18 oxides and halides of Np and Pu in our tests, each left out of the fit of its elements' energies, it missed measured formation enthalpies by 0.04 eV per atom on average, but, partly against estimated enthalpies, it put some halides 0.05 to 0.27 too low."}, "notes": ["A learned potential took the relaxation's first steps, and DFT finished it. No distortion of lower symmetry was looked for, except any that an order of spins or orbitals brings, so the crystal may be unstable against one.", "The values with spin–orbit coupling rest on a further run, with no atom moved and the spins started along c. All the others leave it out.", "The hull is built from a list of measured and predicted phases of these elements, in the same method. Most of those were relaxed by a learned potential and then loosely by DFT, which in a few left the potential's cell as it was.", "The energies of the metals with a U, and of O₂, F₂ and Cl₂, each have a shift that is fitted to measured formation enthalpies.", "A label such as Y1 counts that element's sites, in the structure's order.", "The formation energy is relative to hcp Y (ferromagnetic in r²SCAN, unlike the real metal; the moments lower that metal by about 40 meV per Y atom), Np's fitted energy and O₂'s fitted energy.", "The moments on neptunium are the spins alone, without the orbital moment, which opposes the spin and is usually as large or larger. The real moments on neptunium, and their order, may be quite different, or they may vanish.", "Neptunium has no stable isotope, so this crystal is radioactive.", "The formation energy isn't corrected for spin–orbit coupling.", "In our tests on NpO₂ and PuO₂, the gap in r²SCAN+U was 0.9 to 1.4 eV too narrow (against the measured gaps in McCleskey et al., J. Appl. Phys. 113, 013515, 2013).", "With spin–orbit coupling a gap in r²SCAN+U is usually too narrow, so it needn't be nearer the real one than the gap without.", "r²SCAN+U can choose the wrong magnetic order, or give one to a crystal that really has none.", "With a U, an order of the f orbitals can distort a crystal far more than it really does."], "caution": "Some of these results are doubtful; see the notes after them.", "values": {"formation_energy_eV_per_atom": -3.618, "energy_above_hull_meV_per_atom": 19, "band_gap_eV": 0.78, "gap_is_direct": false, "least_direct_gap_eV": 0.83, "density_g_per_cm3": 9.35, "volume_Å3_per_atom": 13.01, "magnetic_order": "ferromagnetic", "kind_of_order_is_decided_in_this_method": true, "net_moment_μB_per_formula_unit": 5.0, "band_gap_with_spin_orbit_eV": 0.6, "dimensions_of_bonding": 3, "is_polar": false, "nearest_neighbours_Å": {"Np–O": 2.08, "Y–O": 2.33}, "neighbours": {"Y1 and Y2": "8 O at 2.33 to 2.46 Å [YO₈ cube]", "Np1": "8 O at 2.08 to 2.42 Å [NpO₈ cube]", "Np2": "8 O at 2.19 to 2.44 Å [NpO₈ cube]", "O1 and O4": "3 Np at 2.20 to 2.42 Å and 1 Y at 2.33 to 2.40 Å", "O2 and O6": "1 Np at 2.08 to 2.19 Å and 3 Y at 2.33 to 2.46 Å", "O3 and O5": "4 Np at 2.17 to 2.44 Å"}, "shortest_distances_of_other_pairs_Å": {"Y–Np": 3.68, "Np–Np": 3.75, "Y–Y": 3.84}, "lowest_mixture_of_other_formulas": [{"formula": "YNpO4", "space_group": "R-3m", "share_of_atoms": 0.667, "formation_energy_eV_per_atom": -3.625, "structure_is_from": "Alexandria"}, {"formula": "NpO2", "space_group": "Fm-3m", "share_of_atoms": 0.333, "formation_energy_eV_per_atom": -3.662, "structure_is_from": "the Materials Project"}], "energy_above_that_mixture_meV_per_atom": 19}, "structure": {"cell": {"a": 3.87, "b": 6.711, "c": 9.018, "alpha": 90.31, "beta": 90.72, "gamma": 91.06}, "sites": [["Y", "1a", 0, 0, 0], ["Y", "1e", 0.5, 0.5, 0], ["Np", "2i", 0.0043, 0.3313, 0.6684], ["Np", "2i", 0.4952, 0.8354, 0.6711], ["O", "2i", 0.0148, 0.0009, 0.7414], ["O", "2i", 0.0147, 0.6611, 0.1011], ["O", "2i", 0.0216, 0.3334, 0.4282], ["O", "2i", 0.478, 0.498, 0.7335], ["O", "2i", 0.4804, 0.8328, 0.4103], ["O", "2i", 0.4911, 0.1737, 0.0857]], "relaxed_in": "r²SCAN+U (U = 1 eV on Np)", "before_relaxation": {"source": "a calculated one from the Alexandria database", "space_group": "P-3m1", "cell": {"a": 3.827, "c": 9.171}, "sites": [["Y", "1a", 0, 0, 0], ["Np", "2d", "1/3", "2/3", 0.3316], ["O", "2c", 0, 0, 0.2636], ["O", "2d", "1/3", "2/3", 0.0958], ["O", "2d", "1/3", "2/3", 0.5811]]}}, "notes_on_the_results": {"notes": ["The crystal's relaxation began in space group P-3m1 with 9 atoms in the primitive cell, and didn't keep that symmetry.", "Through its 8 O, each Y shares edges with 6 Y and 6 Np. Through its 8 O, each Np shares edges with 3 Y and 9 Np.", "Another structure of this formula, one built by analogy with a form of YU₂O₆, in space group Immm, lies 2 meV per atom below the crystal, which counts as a tie, and has nearly the same volume.", "Occupations of the f shells' natural orbitals, out of 1 for each spin, with U = 1 eV on Np: Np2, majority 0.99, 0.98, 0.97, 0.16, 0.10, 0.09, 0.06 and minority 0.14, 0.07, 0.06, 0.05, 0.03 × 3; Np1, majority 0.99 × 2, 0.36, 0.26, 0.13, 0.12, 0.10 and minority 0.21, 0.14, 0.10, 0.09, 0.07, 0.05, 0.04. These 5f orbitals are found without spin–orbit coupling, which would mix them, so the real states are combinations of them.", "The electrons with a U may settle in several states, and this is the lowest that a search found in this cell. The orbitals with a U have less symmetry than the starting structure, and the atoms were free to follow.", "The band gap is indirect, from the zone-boundary point k = (0, 0, 0.5) to a point near k = (0.19, 0.44, 0.33). Both edges of the gap belong to the majority spin. The least direct gap within one spin lies at a point near k = (0.19, 0.18, −0.49). Here k is in the reciprocal axes of the conventional cell."]}, "run_times": {"relaxation_and_ground_state": ["The learned potential PET-OMat, first guess at the structure, which DFT may not use (9 atoms): 8 s on 4 vCPUs (Intel Xeon).", "r²SCAN+U single point, 9 runs (9 atoms): from 33 s to 2.5 min (both of those: 72 k-points, spin-polarised) on 4 vCPUs (Intel Xeon), summing to 10 min.", "r²SCAN+U single point, 19 runs: from 17 s (9 atoms, 243 k-points, light settings) to 8.8 min (36 atoms, 72 k-points, spin-polarised, light settings) on 16 vCPUs, summing to 33 min.", "r²SCAN+U single point, 3 runs (36 atoms, spin-polarised): from 7.1 min (72 k-points, light settings) to 36 min (288 k-points) on 32 vCPUs (Intel Xeon), summing to 55 min.", "r²SCAN+U search for the lowest filling of the orbitals, 3 runs (spin-polarised, light settings): from 2.7 min (9 atoms, 36 k-points) to 9.2 min (36 atoms, 6 k-points) on 4 vCPUs, summing to 16 min.", "r²SCAN+U relaxation, 7 runs (spin-polarised): from 2.8 min (9 atoms, 320 k-points, 7 steps) to 31 min (9 atoms, 336 k-points, 14 steps) on 16 vCPUs, summing to 68 min.", "r²SCAN+U relaxation, 6 runs (spin-polarised): from 14 min (36 atoms, 288 k-points, 2 steps) to 95 min (36 atoms, 48 k-points, 19 steps) on 32 vCPUs (Intel Xeon), summing to 4.0 h.", "r²SCAN+U relaxation, with its SCF unconverged, 5 runs (spin-polarised): from 3.1 min (9 atoms, 336 k-points) to 13 min (18 atoms, 576 k-points) on 16 vCPUs (Intel Xeon), summing to 35 min.", "r²SCAN+U single point, with its SCF unconverged (36 atoms, 288 k-points, spin-polarised): 25 min on 16 vCPUs (Intel Xeon).", "r²SCAN+U single point with band energies, 3 runs (18 atoms, spin-polarised): from 50 s (60 k-points, bands at 23 k-points) to 4.1 min (160 k-points, bands at 277 k-points) on 16 vCPUs (Intel Xeon), summing to 8.2 min.", "r²SCAN+U+SOC single point with band energies, 2 runs (18 atoms, 60 k-points): 5.0 min (bands at 23 k-points) and 59 min (with a search for the band edges over many further k-points) on 16 vCPUs (Intel Xeon).", "Together these used 221 vCPU-hours."]}}